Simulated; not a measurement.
{"formula": "USeI", "space_group": "Pmmn", "property": "band gap", "method": {"name": "HSE06, without phonons or spin–orbit coupling", "program": "dft", "known_error": "We have no test on such magnets, and in our tests on four magnetic dioxides of actinides HSE06 missed the measured gap by 0.3 eV on average."}, "notes": ["Whether the gap is direct is judged in the zone of the magnetic cell, which is 4 times as large as the crystal's primitive cell and folds its bands.", "HSE06 with spin–orbit coupling isn't set up here for magnets.", "Spin–orbit coupling, which is left out, splits a partly filled f shell, and may change this gap markedly.", "The remaining notes are on the crystal's structure and ground state.", "A partly filled 5f shell has several states in r²SCAN, and a calculation can end in one that is up to 0.1 eV per atom above the lowest, with another gap and another ranking of the magnetic orders.", "The ground state's moments on uranium are the spins alone, without the orbital moments that spin–orbit coupling brings. The real moments on uranium, and their order, may be quite different, or they may vanish.", "r²SCAN puts the filled 5f levels of uranium too high and the empty ones too low, so the real gap may be much wider than r²SCAN's.", "r²SCAN+rVV10 can choose the wrong magnetic order, or give one to a crystal that really has none."], "values": {"band_gap_eV": 1.63, "gap_type": "direct", "least_direct_gap_eV": 1.63, "band_gap_with_spin_orbit_eV": null}, "structure": {"origin_choice": 2, "cell": {"a": 4.458, "b": 5.801, "c": 8.791}, "sites": [["U", "2a", 0.25, 0.25, 0.1352], ["Se", "2b", 0.25, 0.75, 0.0871], ["I", "2b", 0.25, 0.75, 0.6131]], "relaxed_in": "r²SCAN+rVV10", "starting_structure": "a calculated one from the Alexandria database"}, "ground_state": {"method": "r²SCAN+rVV10", "program": "dft", "energy_above_hull_meV_per_atom": 91, "band_gap_eV": 0.63, "magnetic_order": "antiferromagnetic"}, "run_times": {"this_property": ["HSE06 single point with band energies, with its SCF unconverged (24 atoms, 12 k-points, bands at 8 k-points, spin-polarised): 11 min on 32 vCPUs (Intel Xeon).", "HSE06 single point with band energies, 2 runs (24 atoms, 12 k-points, bands at 8 k-points, spin-polarised): 2.7 to 4.5 h each on 32 vCPUs (Intel Xeon).", "PBEsol+U single point, with its SCF unconverged, 2 runs (24 atoms, 4 k-points, spin-polarised): 8.2 to 16 min each on 4 vCPUs (Intel Xeon).", "PBEsol+U single point (24 atoms, 4 k-points, spin-polarised): 9.0 min on 16 vCPUs (Intel Xeon).", "PBEsol+U single point (24 atoms, 4 k-points, spin-polarised): 1.9 min on 4 vCPUs (Intel Xeon).", "PBEsol+U search for the lowest filling of the orbitals (24 atoms, 4 k-points, spin-polarised, light settings): 10 min on 16 vCPUs (Intel Xeon).", "Together these used 241 vCPU-hours."]}}